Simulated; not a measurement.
{"formula": "MgF2", "space_group": "P4_2/mnm", "property": "point defect", "of": {"defect": "Al on Mg's site"}, "method": {"name": "r²SCAN supercell at one k-point, searched from several starting structures in PBEsol, corrected for its size, and set against HSE06's band edges, with the energies of the states that are stable or nearly so from a larger supercell of 192 atoms", "program": "VASP 6.6.1, with our DFT code for the band edges and the permittivity, and pydefect 0.10.1 for the correction", "known_error": "Twenty donors' levels were 0.15 eV from measured ones on average, but the seven deeper than 0.1 eV were 0.4 off and the worst 1.4; formation energies were 0.5 eV off for Schottky and Frenkel pairs, nearly all in halides, and a like calculation of neutral oxygen vacancies was 0.8 eV off; those tests had no larger supercell."}, "notes": ["Charges from +1 to −1 were calculated, in a supercell of 78 atoms whose images lie 9.7 Å apart. There, at one mean-value k-point, away from Γ, VASP relaxed nine defect structures with PBEsol, and then, with r²SCAN, the best at each charge that the defect held. A relaxation stops, often at its first step in the second functional, once it is predicted to gain under 4 meV more in the first or 8 meV in the second, and that gain is counted. One that runs out of steps may have up to 50 meV left. The size correction (after Kumagai and Oba) uses a static permittivity of 4.6 to 5.4 by axis.", "The remaining notes are on the crystal's structure and ground state.", "The gap of a halide in r²SCAN is typically 25 to 35% too narrow, by our tests."], "caution": "Some of these results are doubtful; see the notes after them.", "values": {"host_band_gap_eV": 9.47, "stable_charges": [1, 0], "further_charges_may_be_stable": true, "transition_levels": [{"charges": "+1/0", "above_valence_band_eV": null, "below_conduction_band_eV": null}], "formation_energy_with_fermi_level_at_valence_band_top_eV": {"+1": -6.16, "0": null, "-1": 12.31}, "formation_energy_with_fermi_level_in_mid_gap_eV": -1.42, "growth_for_these_energies": {"favours_the_defect": "most", "chemical_potentials_from_elements_at_0_K_eV": {"Al": 0.0, "Mg": -1.19}, "in_equilibrium_with": ["elemental Al", "solid AlF₃ from the Materials Project"]}, "unpaired_electrons": {"+1": 0, "0": 1}}, "structure": {"cell": {"a": 4.622, "c": 3.046}, "sites": [["Mg", "2a", 0, 0, 0], ["F", "4f", 0.3029, 0.3029, 0]], "relaxed_in": "r²SCAN", "starting_structure": "a measured one from the Crystallography Open Database"}, "ground_state": {"method": "r²SCAN", "program": "our DFT code", "energy_above_hull_meV_per_atom": 0, "magnetic_order": "none"}, "notes_on_the_results": {"notes": ["Aligned by the mean electrostatic potential, HSE06's valence-band top lies 1.12 eV below r²SCAN's, and its conduction-band bottom 0.31 eV above r²SCAN's, whose gap is 8.04 eV with the supercell's settings. Unless it is said below, a deep level stays put while those edges move, so its depth changes by that edge's shift.", "With r²SCAN, VASP also relaxed the states that are stable or nearly so in a larger supercell, of 192 atoms whose images lie 13.1 Å apart, and corrected them likewise. That changed their energies by +0.01 eV at +1 and −0.02 eV at 0 with the electron trapped. The results include those changes, while the structures, the relaxation that follows a capture and any other state's energy are the first cell's. Counting from the valence-band top, the first cell alone gave (+1/0) at 8.30 eV. Not all of that is settled.", "It isn't known whether the defect can turn negative.", "At a charge of +1, it has 6 F at 1.84 Å, where Mg had 6 F at 1.99 Å. At a charge of 0 the defect has the localised electron. 48% of its orbital is on one Al, with 37% in all on four F nearby. The Al's 6 bonds to F, of 1.84 Å, lengthen by between 0.05 and 0.44 Å.", "At a charge of −1 it or the atoms near it can rearrange, but the best such structure that was found misses being stable by 0.72 eV where it comes nearest: it has 6 F at 2.15 to 2.61 Å, where Mg had 6 F at 1.99 Å, and lies 0.3 Å off the site, and one F atom has moved 0.8 Å away from the defect's site.", "The following capture's numbers are only for information, and aren't settled, since the energy of one of its two charges isn't. At a charge of 0 the defect can capture a hole from the valence-band top, which frees 8.27 eV. The atoms then move, by 3.4 amu^½ Å in mass-weighted distance, and give 3.15 eV to phonons, so the emission peaks at 5.12 eV. Of that relaxation, 0.69 eV is the correction for the cell's size, mostly for the ions' polarisation beyond it. The motion and its forces are only those within the cell. By the forces that set off that motion, the phonons' mean energy is 48 meV, and so the Huang–Rhys factor is 66. That makes the band 0.91 eV wide at half its height in the cold, and 1.07 eV at 300 K. The two states' parabolas cross 2.1 eV up, which is the classical barrier to capture without light. Any error in HSE06's gap passes into these energies.", "At a charge of 0 the electron is loosely trapped. In our tests such ones came out up to 1.1 eV deeper than in HSE06, so that charge's energy and levels aren't settled.", "These numbers aren't settled, and are only for information. With the Fermi level at the valence-band top, the formation energy came out at 2.11 eV at a charge of 0. A localised carrier's energy is from an orbital of the distorted cell without it, and moves with its band edge from r²SCAN to HSE06. Counted from the valence-band top, the runs put the level (+1/0) at 8.27 eV.", "F₂ is taken as no richer than at 1000 K and 1 bar, and all else is at 0 K. With the Fermi level less than 6.16 eV above the valence-band top its energy is below zero, so it would form until it had pushed the Fermi level back.", "Only the nearest neighbours are listed, so longer bonds may be left out. HSE06 often makes so wide a gap too narrow, by a few tenths of an eV or, in the widest, by over 2 eV, so levels may lie further from one edge or both than is given, and one just inside the true gap may be missed. The edges' error also passes into the formation energies of charged states, and of those with a shallow or localised carrier."]}, "run_times": {"this_property": ["Our DFT code, r²SCAN single point (6 atoms, 128 k-points): 5 s on 4 vCPUs (Intel Xeon).", "Our DFT code, HSE06 single point with band energies (6 atoms, 108 k-points, bands at 3 k-points): 8 s on 16 vCPUs (Intel Xeon).", "Our DFT code, r²SCAN single point with band energies (6 atoms, 490 k-points, bands at 4 k-points): 4 s on 4 vCPUs (AMD EPYC 9R45).", "Our DFT code, r²SCAN DFPT Γ-point phonons, permittivity and Born charges with their ground state (6 atoms, 128 k-points, 128-point k-mesh for the density and further k-points of its own for the field's response): 30 s on 4 vCPUs (Intel Xeon).", "pydefect, finite-size charge corrections, 14 runs: 2 to 4 s each on 4 vCPUs, summing to 42 s.", "Its runs, timed or not, include those on the perfect crystal, and any on an element, but not those behind its hull of competing phases."]}}